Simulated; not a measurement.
{"formula": "CaYPd4Al2", "space_group": "P-6m2", "property": "vacancy", "of": {"defect": "Al vacancy", "charge": 0}, "method": {"name": "r²SCAN supercell, relaxed in a fixed cell", "program": "dft", "known_error": "In 25 pure metals the vacancy's energy was 0.3 eV from the measured one on average and up to 1.1 eV off; no alloy or metallic compound was checked, and of magnetic compounds only two oxides, whose O vacancies were 0.3 and 0.9 eV too high."}, "notes": ["It is in a supercell of 56 atoms that repeats every 10.3 Å.", "In the compound the chemical potential of Al is at most its element's, and wherever it is lower, the vacancy costs less by as much."], "structure": {"cell": {"a": 4.332, "c": 9.39}, "sites": [["Ca", "1a", 0, 0, 0], ["Y", "1d", "1/3", "2/3", 0.5], ["Pd", "2g", 0, 0, 0.3296], ["Pd", "2h", "1/3", "2/3", 0.1854], ["Al", "2i", "2/3", "1/3", 0.254]], "relaxed_in": "r²SCAN", "starting_structure": "a calculated one from the Open Quantum Materials Database"}, "values": {"formation_energy_with_its_atom_put_in_its_element_eV": 2.33, "the_same_with_no_atom_moved_eV": 2.38, "element_as": "fcc Al (space group Fm-3m)", "change_of_net_moment_muB": 0.0}, "ground_state": {"method": "r²SCAN", "program": "dft", "energy_above_hull_meV_per_atom": 31, "magnetic_order": "none"}, "notes_on_the_results": {"notes": ["Relaxing moves the nearest atoms: 6 Pd by 0.01 Å inwards on average.", "A learned potential (PET-OMat) gave DFT its first guess, and found no other low minimum by pushing the atoms around this vacancy."]}, "run_times": {"this_property": ["The learned potential PET-OMat, relaxations of a supercell with a vacancy (55 atoms, 1 defect position): 25 s on 16 vCPUs (AMD EPYC).", "r²SCAN relaxation in a fixed cell, 2 runs (3×3×3 k-mesh): 71 s (56 atoms, 3 steps) and 2.5 min (55 atoms, 4 steps) on 16 vCPUs.", "r²SCAN single point, 5 runs: from 35 s (8 atoms, 1,050 k-points) to 3.7 min (55 atoms, 150 k-points) on 16 vCPUs (AMD EPYC), summing to 8.9 min.", "r²SCAN single point (8 atoms, 189 k-points): 41 s on 4 vCPUs (Intel Xeon).", "Together these used 3.5 vCPU-hours.", "Its runs, timed or not, include those on the perfect crystal, but not any shared ones behind its element's energy."]}}